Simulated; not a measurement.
{"formula": "Ba3Bi2(PO4)4", "space_group": "C2/c", "property": "spin–orbit splittings at the band edges", "method": {"name": "r²SCAN with spin–orbit coupling", "program": "dft", "known_error": "In our tests on 11 semiconductors with no atom heavier than tellurium, r²SCAN's split-off energies were typically 5% under the measured ones (in Carrier and Wei, arXiv:cond-mat/0403409), while its gaps are usually too narrow, and its spin splittings have had only one test against measurement (Sakano et al., arXiv:1205.3005)."}, "notes": ["The bands, and so the gap, were made self-consistent with spin–orbit coupling, with no atom moved.", "The crystal has an inversion, which with time reversal keeps every level twofold, so no band's spins are split.", "Coordinates of k are in the reciprocal axes of the conventional cell.", "The remaining notes are on the crystal's structure and ground state.", "With spin–orbit coupling a gap in r²SCAN is usually too narrow, so it needn't be nearer the real one than the gap without."], "caution": "The crystal's structure or ground state is in some doubt; see the notes after the results.", "values": {"r²SCAN_gap_without_the_coupling_eV": 4.54, "r²SCAN_gap_with_the_coupling_eV": 3.76, "valence_top_at": "near k = (0.14, 0.03, 0.42)", "conduction_bottom_at": "zone-boundary point k = (1, 0, 0)", "valence_spin_splitting_meV": 0, "valence_spin_splitting_coefficient_α_eV_Å": 0, "conduction_spin_splitting_meV": 0, "conduction_spin_splitting_coefficient_α_eV_Å": 0}, "structure": {"cell": {"a": 20.474, "b": 8.804, "c": 8.739, "beta": 109.99}, "sites": [["Ba", "4e", 0, 0.0548, 0.25], ["Ba", "8f", 0.2166, 0.0622, 0.7744], ["Bi", "8f", 0.0812, 0.4418, 0.6843], ["P", "8f", 0.1112, 0.2127, 0.9876], ["P", "8f", 0.1447, 0.3061, 0.4508], ["O", "8f", 0.0651, 0.319, 0.4031], ["O", "8f", 0.0737, 0.0889, 0.0467], ["O", "8f", 0.0795, 0.3736, -0.0034], ["O", "8f", 0.0949, 0.1934, 0.7987], ["O", "8f", 0.1695, 0.4263, 0.3517], ["O", "8f", 0.1733, 0.358, 0.6347], ["O", "8f", 0.1708, 0.1485, 0.4386], ["O", "8f", 0.1896, 0.2079, 0.0731]], "relaxed_in": "r²SCAN", "starting_structure": "a measured one from the Crystallography Open Database"}, "ground_state": {"method": "r²SCAN", "program": "dft", "energy_above_hull_meV_per_atom": 0, "magnetic_order": "none"}, "notes_on_the_results": {"notes": ["Without the coupling, neither edge is a threefold level that lies clear of the other bands, so no split-off energy is given.", "The remaining notes are on the crystal's structure and ground state.", "The ground state's band edges weren't searched for again with spin–orbit coupling, so its gap with that may be too wide.", "Without spin–orbit coupling, a wide gap in r²SCAN of an oxide of Bi is typically within about 10% of the measured edge of absorption."]}, "run_times": {"this_property": ["r²SCAN+SOC single point with band energies (50 atoms, 16 k-points, with a search for the band edges over many further k-points): 88 s on 16 vCPUs (AMD EPYC)."]}}